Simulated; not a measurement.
{"material": "ScCu on GaN(10-10)", "family": "contacts to nitride semiconductors", "design": {"semiconductor": "GaN", "face": "(10-10)", "contact": "ScCu"}, "name": "ScCu on GaN(10-10)", "semiconductor": "GaN", "semiconductor_face": "(10-10)", "contact": "ScCu", "contact_structure": "relaxed from COD 1523972", "contact_space_group": "Pm-3m", "spin": "none, so any magnetic order is left out", "terminating_element": null, "segregated_element": null, "method": "Periodic cells of alternating semiconductor and contact, each with two interfaces and its own orientation of the contact, which takes the strain. The learned potential PET-MAD chose each cell's endings and arrangement. Our DFT code then relaxed all but the semiconductor's middle in r²SCAN (PAW, 480 eV). A barrier joins r²SCAN's Fermi level to the bulk's HSE06 band edges through the electrostatic potential in that middle, with spin–orbit coupling in the valence edge. It and the interface energy are means of the cell's two interfaces. The interface energy is against the bulk semiconductor and the strained contact, whose strain energy is the learned potential's, at the chemical potentials given, which are in the middle of any range that is left free, and against the pure element for any added atoms. That with no reservoir has each cell at the potentials that favour it least, of those that the two crystals allow. A relaxation has settled once its forces are under 0.12 eV/Å and the next step promises under 0.03 eV, or once they are under 0.35 eV/Å and two steps have gained under 0.03 eV.", "check_against_measurements": {"summary": "This method failed its comparison with measurements on such contacts. Against published electron barriers of 13 contacts on GaN and AlN, it was 1.16 eV off (root mean square), though studies of n-type and p-type layers differ by more than that among themselves. Within one study, the difference between two contacts was 1.00 eV off, which is worse than the 0.42 eV of predicting none. AlGaN₂, BN, most compounds and interface energies are unchecked. That comparison came before the search was made to favour stoichiometric faces, and a rerun of most of its cases was still worse than predicting none. The calculated gaps of GaN and AlN are 3.15 and 5.61 eV, against a measured 3.43 (Liu et al., MRS Proceedings) and 6.02 (Physical Review B 82, 075208, 2010). So these values are this method's, and aren't known to be a real contact's.", "properties": {}}, "notes": ["every interface is clean and at 0 K; the search lets the outer 3 to 4 Å of each crystal mix, which for a reactive metal can take up most or all of the contact, as that may be only 11 Å thick", "the search is short and can miss the lowest arrangement, and the barriers have no image lowering or band bending", "the k-mesh is shifted to leave out the zone's centre, so states at a band's very edge aren't sampled; a negative barrier means that the Fermi level lies in the band, and its size is rough", "VASP supplied the band edges' small steps from the k-mesh to the true extrema, and the spin–orbit shift", "in choosing the cells, any more or less N than a stoichiometric face has was priced at whichever end of the semiconductor's range of chemical potentials favours it least"], "caution": "Some of these results are doubtful; see the notes after them.", "electron_barrier_eV": 0.82, "hole_barrier_eV": 2.33, "hse06_band_gap_eV": 3.15, "interface_energy_J_per_m2": -1.56, "interface_energy_with_no_reservoir_J_per_m2": -0.88, "values_are": "means over the cells", "cells_without_a_result": 0, "barrier_standard_error_eV": 0.62, "barrier_standard_error_is": "from the difference between a cell's two interfaces", "chemical_potentials_against_the_elements_eV": {"Ga": -0.65, "N": -0.65, "Sc": -0.29, "Cu": -0.29}, "cells": [{"contact_face": "(100)", "contact_strains_percent": [7.0, -1.5], "area_angstrom2": 66.2, "formula": "Cu25Ga63N68Sc33", "electron_barrier_eV": 0.82, "hole_barrier_eV": 2.33, "interface_energy_J_per_m2": -1.56, "rough_electron_barriers_at_the_semiconductors_upper_and_lower_faces_from_the_field_in_its_middle_eV": [1.44, 0.2], "k_mesh": [4, 4, 1], "largest_force_eV_per_angstrom": 0.117, "relaxation_settled": true, "thickest_mixed_layer_angstrom": 3.1, "contact_atoms": 58, "contact_atoms_over_3.6_angstrom_from_the_semiconductors": 25, "structure_from_the_learned_potential": {"lattice_angstrom": [[6.377, 0.0, 0.0], [0.0, 10.388, 0.0], [-3.133, -1.959, 38.135]], "species": ["Sc", "Sc", "Sc", "Sc", "Sc", "Sc", "Cu", "Cu", "Cu", "Ga", "Cu", "Cu", "Cu", "Sc", "Sc", "Sc", "Sc", "Sc", "Sc", "N", "N", "N", "Sc", "N", "Sc", "N", "N", "Ga", "N", "Ga", "Ga", "Ga", "N", "N", "Ga", "N", "N", "Ga", "N", "Ga", "Ga", "N", "N", "N", "N", "Ga", "Ga", "Ga", "Ga", "Ga", "N", "Ga", "N", "Ga", "N", "Ga", "N", "Ga", "N", "Ga", "N", "Ga", "N", "Ga", "N", "Ga", "N", "Ga", "N", "Ga", "N", "Ga", "N", "Ga", "N", "Ga", "N", "Ga", "N", "Ga", "N", "Ga", "N", "Ga", "N", "Ga", "N", "Ga", "N", "Ga", "N", "Ga", "N", "Ga", "N", "Ga", "N", "Ga", "N", "Ga", "N", "Ga", "N", "Ga", "N", "Ga", "N", "Ga", "N", "Ga", "N", "Ga", "N", "Ga", "Ga", "Ga", "Ga", "N", "N", "N", "N", "N", "N", "N", "N", "Ga", "Ga", "Ga", "Ga", "Ga", "Ga", "Ga", "Ga", "N", "N", "N", "N", "N", "N", "Ga", "N", "Ga", "Ga", "N", "Ga", "Sc", "Cu", "Sc", "Sc", "N", "N", "N", "Sc", "N", "Sc", "Sc", "Sc", "Ga", "Ga", "Cu", "Cu", "Cu", "Cu", "Cu", "Cu", "Sc", "Sc", "Sc", "Sc", "Sc", "Sc", "Cu", "Cu", "Cu", "Cu", "Cu", "Cu", "Sc", "Sc", "Sc", "Sc", "Sc", "Sc", "Cu", "Cu", "Cu", "Cu", "Cu", "Cu"], "cartesian_positions_angstrom": [[0.247, 5.49, -15.446], [3.419, 8.872, -15.289], [3.05, 1.811, -15.125], [6.21, 2.211, -15.064], [0.276, 9.371, -15.097], [3.571, 5.26, -14.57], [5.234, 7.34, -14.102], [1.598, 7.26, -14.008], [1.546, 3.809, -13.829], [4.667, 0.272, -13.321], [2.403, 10.119, -13.12], [-0.02, 5.579, -12.79], [0.447, 0.696, -12.676], [2.902, 2.433, -11.996], [3.403, 7.977, -12.079], [0.175, 8.234, -11.975], [6.19, 3.026, -11.926], [1.55, 5.311, -10.387], [4.798, 5.29, -10.353], [1.559, 3.128, -10.345], [4.812, 8.292, -10.381], [4.73, 3.101, -10.356], [4.826, 0.109, -10.331], [1.616, 8.229, -10.333], [1.605, 10.393, -10.225], [3.178, 5.831, -9.227], [3.219, 0.686, -9.194], [3.182, 2.623, -9.175], [-0.01, 5.806, -9.167], [3.197, 7.76, -9.193], [0.014, 2.564, -9.165], [6.368, 7.735, -9.174], [6.379, 0.64, -9.136], [3.195, 8.436, -7.408], [3.185, 5.203, -7.36], [3.182, 3.247, -7.382], [6.371, 3.234, -7.381], [3.198, 10.4, -7.346], [0.001, 8.426, -7.394], [-0.002, 5.189, -7.33], [6.375, 10.386, -7.316], [4.775, 5.827, -6.438], [1.597, 5.83, -6.439], [1.602, 0.632, -6.43], [4.779, 0.634, -6.424], [4.779, 2.588, -6.429], [1.599, 7.783, -6.439], [1.592, 2.586, -6.428], [4.783, 7.78, -6.434], [4.781, -0.001, -4.575], [4.782, 8.431, -4.62], [4.781, 5.196, -4.582], [4.781, 3.24, -4.617], [1.597, -0.0, -4.578], [1.595, 8.431, -4.622], [1.596, 5.196, -4.583], [1.593, 3.239, -4.617], [3.188, 7.792, -3.682], [3.188, 5.836, -3.682], [3.188, 2.599, -3.682], [3.188, 0.642, -3.682], [6.377, 7.792, -3.682], [6.377, 5.836, -3.682], [6.377, 2.599, -3.682], [6.377, 0.642, -3.682], [6.377, 0.002, -1.841], [6.377, 8.433, -1.841], [6.377, 5.196, -1.841], [6.377, 3.239, -1.841], [3.188, 0.002, -1.841], [3.188, 8.433, -1.841], [3.188, 5.196, -1.841], [3.188, 3.239, -1.841], [4.783, 7.792, -0.92], [4.783, 5.836, -0.92], [4.783, 2.599, -0.92], [4.783, 0.642, -0.92], [1.594, 7.792, -0.92], [1.594, 5.836, -0.92], [1.594, 2.599, -0.92], [1.594, 0.642, -0.92], [1.594, 0.002, 0.92], [1.594, 8.433, 0.92], [1.594, 5.196, 0.92], [1.594, 3.239, 0.92], [4.783, 0.002, 0.92], [4.783, 8.433, 0.92], [4.783, 5.196, 0.92], [4.783, 3.239, 0.92], [6.377, 7.792, 1.841], [6.377, 5.836, 1.841], [6.377, 2.599, 1.841], [6.377, 0.642, 1.841], [3.188, 7.792, 1.841], [3.188, 5.836, 1.841], [3.188, 2.599, 1.841], [3.188, 0.642, 1.841], [3.188, 0.002, 3.682], [3.188, 8.433, 3.682], [3.188, 5.196, 3.682], [3.188, 3.239, 3.682], [6.377, 0.002, 3.682], [6.377, 8.433, 3.682], [6.377, 5.196, 3.682], [6.377, 3.239, 3.682], [1.595, 7.798, 4.598], [1.594, 5.842, 4.583], [1.595, 2.597, 4.598], [1.594, 0.642, 4.604], [4.783, 7.799, 4.604], [4.782, 5.842, 4.584], [4.783, 2.595, 4.599], [4.782, 0.639, 4.609], [1.595, 5.197, 6.402], [4.781, 5.197, 6.404], [1.598, 10.395, 6.441], [4.782, 10.391, 6.452], [1.596, 8.441, 6.444], [1.592, 3.24, 6.443], [4.78, 3.239, 6.445], [4.785, 8.436, 6.457], [6.376, 5.843, 7.296], [3.188, 5.843, 7.303], [0.005, 0.644, 7.367], [3.187, 0.643, 7.376], [6.375, 2.597, 7.361], [3.185, 2.596, 7.364], [0.013, 7.803, 7.365], [3.181, 7.804, 7.366], [0.004, 5.191, 9.098], [3.177, 5.192, 9.108], [0.034, 10.422, 9.208], [3.178, 10.418, 9.227], [6.376, 3.239, 9.213], [3.172, 3.239, 9.214], [3.184, 8.46, 9.224], [0.02, 8.464, 9.224], [1.587, 5.902, 9.955], [4.788, 5.854, 9.98], [4.792, 7.788, 10.056], [4.794, 0.679, 10.133], [4.776, 2.646, 10.152], [1.582, 2.58, 10.17], [1.601, 0.638, 10.189], [1.602, 7.876, 10.25], [1.554, 5.365, 11.887], [1.611, 10.162, 11.982], [4.677, 5.462, 11.977], [4.931, 10.264, 12.0], [1.555, 3.308, 11.993], [4.723, 3.337, 12.004], [4.794, 8.102, 12.023], [3.131, 2.853, 13.172], [6.332, 5.541, 13.217], [3.14, 7.991, 13.238], [6.34, 3.272, 13.287], [0.007, 7.695, 13.337], [0.418, 0.138, 14.079], [3.12, 0.244, 14.143], [1.929, 5.582, 14.698], [4.877, 5.538, 14.844], [5.047, 1.712, 15.254], [4.803, 9.033, 15.323], [1.532, 1.909, 15.408], [1.809, 8.885, 15.487], [3.334, 3.764, 16.407], [3.373, 7.017, 16.56], [0.12, 3.807, 16.6], [0.15, 7.11, 16.608], [3.282, 0.396, 16.93], [0.114, 0.089, 16.904], [1.866, 8.792, 18.224], [1.662, 5.333, 18.265], [1.517, 2.12, 18.187], [4.766, 8.824, 18.264], [4.982, 5.335, 18.26], [5.092, 2.104, 18.175], [0.12, 7.193, 19.746], [0.107, 3.76, 20.072], [0.157, 0.25, 19.851], [3.301, 7.026, 19.776], [3.297, 3.568, 19.637], [3.343, 0.264, 19.928], [1.795, 8.85, 21.276], [1.958, 5.356, 21.4], [1.558, 1.873, 21.438], [4.845, 8.851, 21.193], [4.795, 5.489, 21.385], [5.125, 1.788, 21.574]]}, "structure_relaxed_in_r2scan": {"lattice_angstrom": [[6.377, 0.0, 0.0], [0.0, 10.388, 0.0], [-3.191, -2.237, 38.051]], "species": ["Sc", "Sc", "Sc", "Sc", "Sc", "Sc", "Cu", "Cu", "Cu", "Ga", "Cu", "Cu", "Cu", "Sc", "Sc", "Sc", "Sc", "Sc", "Sc", "N", "N", "N", "Sc", "N", "Sc", "N", "N", "Ga", "N", "Ga", "Ga", "Ga", "N", "N", "Ga", "N", "N", "Ga", "N", "Ga", "Ga", "N", "N", "N", "N", "Ga", "Ga", "Ga", "Ga", "Ga", "N", "Ga", "N", "Ga", "N", "Ga", "N", "Ga", "N", "Ga", "N", "Ga", "N", "Ga", "N", "Ga", "N", "Ga", "N", "Ga", "N", "Ga", "N", "Ga", "N", "Ga", "N", "Ga", "N", "Ga", "N", "Ga", "N", "Ga", "N", "Ga", "N", "Ga", "N", "Ga", "N", "Ga", "N", "Ga", "N", "Ga", "N", "Ga", "N", "Ga", "N", "Ga", "N", "Ga", "N", "Ga", "N", "Ga", "N", "Ga", "N", "Ga", "N", "Ga", "Ga", "Ga", "Ga", "N", "N", "N", "N", "N", "N", "N", "N", "Ga", "Ga", "Ga", "Ga", "Ga", "Ga", "Ga", "Ga", "N", "N", "N", "N", "N", "N", "Ga", "N", "Ga", "Ga", "N", "Ga", "Sc", "Cu", "Sc", "Sc", "N", "N", "N", "Sc", "N", "Sc", "Sc", "Sc", "Ga", "Ga", "Cu", "Cu", "Cu", "Cu", "Cu", "Cu", "Sc", "Sc", "Sc", "Sc", "Sc", "Sc", "Cu", "Cu", "Cu", "Cu", "Cu", "Cu", "Sc", "Sc", "Sc", "Sc", "Sc", "Sc", "Cu", "Cu", "Cu", "Cu", "Cu", "Cu"], "cartesian_positions_angstrom": [[0.276, 5.624, -15.485], [3.42, 8.997, -15.234], [3.138, 1.95, -15.114], [6.337, 2.379, -15.004], [0.302, 9.521, -15.09], [3.696, 5.302, -14.291], [5.264, 7.471, -14.178], [1.63, 7.316, -14.054], [1.56, 4.066, -13.68], [4.701, 0.393, -13.311], [2.461, 10.253, -13.041], [-0.144, 5.624, -12.777], [0.456, 0.701, -12.603], [2.917, 2.522, -11.969], [3.421, 7.98, -12.12], [0.18, 8.223, -12.004], [6.185, 3.036, -11.91], [1.557, 5.338, -10.466], [4.774, 5.297, -10.379], [1.566, 3.118, -10.292], [4.796, 8.298, -10.356], [4.731, 3.068, -10.314], [4.81, 0.13, -10.352], [1.599, 8.217, -10.32], [1.603, 10.4, -10.251], [3.163, 5.814, -9.202], [3.21, 0.658, -9.153], [3.168, 2.599, -9.166], [-0.012, 5.793, -9.173], [3.191, 7.745, -9.217], [0.005, 2.556, -9.17], [6.359, 7.724, -9.202], [6.374, 0.626, -9.123], [3.19, 8.424, -7.399], [3.178, 5.201, -7.378], [3.179, 3.242, -7.361], [6.368, 3.229, -7.367], [3.194, 10.387, -7.35], [-0.003, 8.416, -7.39], [-0.003, 5.188, -7.362], [6.37, 10.377, -7.33], [4.774, 5.825, -6.438], [1.591, 5.827, -6.435], [1.597, 0.629, -6.422], [4.779, 0.633, -6.415], [4.776, 2.586, -6.435], [1.594, 7.776, -6.453], [1.588, 2.584, -6.434], [4.78, 7.774, -6.448], [4.781, -0.003, -4.585], [4.782, 8.428, -4.615], [4.781, 5.196, -4.597], [4.782, 3.238, -4.608], [1.596, -0.003, -4.588], [1.595, 8.428, -4.618], [1.595, 5.196, -4.596], [1.593, 3.238, -4.607], [3.188, 7.792, -3.682], [3.188, 5.836, -3.682], [3.188, 2.599, -3.682], [3.188, 0.642, -3.682], [6.377, 7.792, -3.682], [6.377, 5.836, -3.682], [6.377, 2.599, -3.682], [6.377, 0.642, -3.682], [6.377, 0.002, -1.841], [6.377, 8.433, -1.841], [6.377, 5.196, -1.841], [6.377, 3.239, -1.841], [3.188, 0.002, -1.841], [3.188, 8.433, -1.841], [3.188, 5.196, -1.841], [3.188, 3.239, -1.841], [4.783, 7.792, -0.92], [4.783, 5.836, -0.92], [4.783, 2.599, -0.92], [4.783, 0.642, -0.92], [1.594, 7.792, -0.92], [1.594, 5.836, -0.92], [1.594, 2.599, -0.92], [1.594, 0.642, -0.92], [1.594, 0.002, 0.92], [1.594, 8.433, 0.92], [1.594, 5.196, 0.92], [1.594, 3.239, 0.92], [4.783, 0.002, 0.92], [4.783, 8.433, 0.92], [4.783, 5.196, 0.92], [4.783, 3.239, 0.92], [6.377, 7.792, 1.841], [6.377, 5.836, 1.841], [6.377, 2.599, 1.841], [6.377, 0.642, 1.841], [3.188, 7.792, 1.841], [3.188, 5.836, 1.841], [3.188, 2.599, 1.841], [3.188, 0.642, 1.841], [3.188, 0.002, 3.682], [3.188, 8.433, 3.682], [3.188, 5.196, 3.682], [3.188, 3.239, 3.682], [6.377, 0.002, 3.682], [6.377, 8.433, 3.682], [6.377, 5.196, 3.682], [6.377, 3.239, 3.682], [1.595, 7.796, 4.607], [1.595, 5.841, 4.572], [1.594, 2.596, 4.607], [1.595, 0.642, 4.594], [4.783, 7.797, 4.614], [4.783, 5.842, 4.573], [4.783, 2.595, 4.609], [4.783, 0.639, 4.598], [1.597, 5.198, 6.407], [4.784, 5.2, 6.408], [1.6, 10.397, 6.445], [4.785, 10.391, 6.453], [1.599, 8.443, 6.438], [1.596, 3.242, 6.438], [4.784, 3.242, 6.441], [4.787, 8.437, 6.453], [6.38, 5.848, 7.287], [3.191, 5.848, 7.291], [0.006, 0.648, 7.352], [3.192, 0.646, 7.36], [6.38, 2.598, 7.372], [3.189, 2.596, 7.373], [0.018, 7.805, 7.38], [3.18, 7.806, 7.38], [0.015, 5.191, 9.106], [3.18, 5.194, 9.11], [0.038, 10.424, 9.212], [3.176, 10.422, 9.23], [6.386, 3.241, 9.21], [3.181, 3.243, 9.208], [3.186, 8.466, 9.218], [0.026, 8.468, 9.22], [1.593, 5.904, 9.943], [4.793, 5.855, 9.955], [4.794, 7.786, 10.052], [4.797, 0.678, 10.123], [4.783, 2.646, 10.16], [1.595, 2.582, 10.187], [1.602, 0.649, 10.157], [1.609, 7.881, 10.291], [1.585, 5.37, 11.892], [1.599, 10.102, 11.968], [4.732, 5.456, 11.959], [4.925, 10.24, 11.988], [1.594, 3.312, 11.992], [4.751, 3.335, 11.996], [4.814, 8.092, 12.015], [3.165, 2.883, 13.206], [6.375, 5.579, 13.208], [3.188, 7.94, 13.263], [6.372, 3.254, 13.289], [0.02, 7.723, 13.366], [0.371, 0.164, 14.074], [3.101, 0.232, 14.124], [1.778, 5.737, 14.686], [4.931, 5.566, 14.811], [5.016, 1.723, 15.249], [4.731, 9.011, 15.372], [1.553, 1.918, 15.389], [1.829, 8.869, 15.5], [3.318, 3.753, 16.403], [3.329, 6.968, 16.576], [0.116, 3.824, 16.595], [0.109, 7.177, 16.669], [3.258, 0.409, 16.935], [0.095, 0.096, 16.862], [1.856, 8.818, 18.221], [1.502, 5.332, 18.376], [1.448, 2.1, 18.172], [4.709, 8.85, 18.231], [5.074, 5.321, 18.347], [5.107, 2.119, 18.12], [0.088, 7.224, 19.784], [0.086, 3.684, 20.15], [0.12, 0.192, 19.801], [3.277, 7.014, 19.728], [3.26, 3.601, 19.543], [3.318, 0.394, 19.943], [1.89, 8.836, 21.214], [2.003, 5.352, 21.311], [1.458, 1.739, 21.484], [4.684, 8.887, 21.128], [4.688, 5.425, 21.301], [5.226, 1.696, 21.66]]}}], "notes_on_the_results": {"notes": ["at electron barriers under 0.29 eV the Fermi level is inside r²SCAN's own conduction band, whose electrons may hold the barrier up", "in its cell the two crystals have mixed, so the interface isn't abrupt: the barrier there is that of the mixed layer found, and not of the contact's own crystal and face, and the interface energy includes the heat of that reaction, as far as this thin cell and short search let it go", "the search could add or remove atoms at the chemical potentials given, as if from a reservoir, and the interface energy includes what that gained; had the two crystals been their only source, with pure elements left over, the same cells would give −0.88 J/m², or less if those elements reacted in turn"]}, "run_times": ["structure search with the learned potential PET-MAD (189 atoms): 902 s on 16 vCPUs (AMD EPYC).", "r²SCAN relaxation in our DFT code (189 atoms): 593 s on 16 vCPUs (AMD EPYC).", "r²SCAN single point in our DFT code (189 atoms): 2,026 s on 16 vCPUs (AMD EPYC)."]}